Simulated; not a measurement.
{"formula": "ZrRhSb", "space_group": "F-43m", "property": "point defect", "of": {"defect": "interstitial H"}, "method": {"name": "HSE06 supercell at one k-point, with the atoms held where r²SCAN left them after a search in PBEsol, and corrected for its size", "program": "VASP 6.6.1, with our DFT code for the band gap and the permittivities, and pydefect 0.10.1 for the correction", "known_error": "Hydrogen's levels were 0.09 eV from measured ones on average in eight semiconductors."}, "notes": ["Charges from +1 to −1 were calculated, in a supercell of 48 atoms whose images lie 10.9 Å apart. There, at one mean-value k-point, away from Γ, VASP relaxed twelve defect structures with PBEsol, and then, with r²SCAN, the best at each charge that the defect held. A relaxation stops, often at its first step in the second functional, once it is predicted to gain under 4 meV more in the first or 8 meV in the second, and that gain is counted. One that runs out of steps may have up to 50 meV left. The size correction (after Kumagai and Oba) uses a static permittivity of 22.", "Only its likeliest places were calculated, so a lower one may have been missed. Only the nearest neighbours are listed, so longer bonds may be left out.", "The remaining notes are on the crystal's structure and ground state.", "The gap in r²SCAN is typically 20 to 30% too narrow, by our tests."], "structure": {"cell": {"a": 6.296}, "sites": [["Zr", "4a", 0, 0, 0], ["Rh", "4c", 0.25, 0.25, 0.25], ["Sb", "4b", 0.5, 0.5, 0.5]], "relaxed_in": "r²SCAN", "starting_structure": "a calculated one from the Materials Project"}, "values": {"host_band_gap_eV": 1.54, "stable_charges": [1, -1], "transition_levels": [{"charges": "+1/-1", "above_valence_band_eV": 0.98, "below_conduction_band_eV": 0.56}]}, "ground_state": {"method": "r²SCAN", "program": "our DFT code", "energy_above_hull_meV_per_atom": 0, "magnetic_order": "none"}, "notes_on_the_results": {"notes": ["VASP then ran HSE06 on three of the defect's structures and on the perfect cell, with the atoms held. Those are the states that were stable in r²SCAN or might become so, and the hybrid hasn't tested any other charge. The valence-band top is the perfect cell's highest level, moved by r²SCAN's step from its k-point to the true top, and the gap of 1.5 eV is HSE06's by our DFT code. These values leave out spin–orbit coupling, which narrows the ground state's gap by 0.05 eV.", "As the Fermi level rises through the gap, the defect's charge goes from +1 to −1. (+1/−1) lies 0.98 eV above the valence-band top and 0.56 eV below the conduction-band bottom. It takes more than one electron at once (negative U), and there the charge 0 lies 0.51 eV higher by a hydrogen-like estimate.", "Counting from the valence-band top, the study from r²SCAN's energies, in the same gap, has (+1/−1) at 1.02 eV.", "At a charge of +1, it has 1 Rh at 1.64 Å. At a charge of −1, it has 4 Zr at 2.27 to 2.71 Å and 3 Sb at 2.72 Å."]}, "run_times": {"this_property": ["Our DFT code, r²SCAN single point (3 atoms, 5×5×5 k-mesh): 5 s on 4 vCPUs (Intel Xeon).", "Our DFT code, HSE06 single point with band energies (3 atoms, 6×6×6 k-mesh, bands at 3 k-points): 20 s on 16 vCPUs (Intel Xeon).", "Our DFT code, r²SCAN single point with band energies (3 atoms, 7×7×7 k-mesh, bands at 4 k-points): 7 s on 4 vCPUs (Intel Xeon).", "Our DFT code, r²SCAN DFPT Γ-point phonons, permittivity and Born charges with their ground state (3 atoms, 6×6×6 k-mesh, further k-points of its own for the field's response): 19 s on 4 vCPUs (AMD EPYC).", "pydefect, finite-size charge corrections, 14 runs: 2 s each on 4 vCPUs (AMD EPYC), summing to 28 s.", "Its runs, timed or not, include those on the perfect crystal, and the semilocal search for the defect's structures."]}}